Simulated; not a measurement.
{"material": "amorphous SiO₂/largely crystalline HfO₂ with an oxide layer of 75% Tc and 25% Na", "family": "dipole layers between amorphous silica and largely crystalline hafnia", "design": {"dopant": "Na", "codopant": "Tc", "share": 75}, "added_cations_1e14_per_cm2": {"Na": 1.81, "Tc": 5.44}, "method": "Learned potentials made this structure. NEP89 quenched the two films, and PET-MAD relaxed them, and then, with every mass set to 25 u, melted the middle of the stack at 5000 K, held it at 3200 K for 4.5 ps, cooled it to 1400 K in 9 ps and then to 100 K, and relaxed it. r²SCAN at 500 eV (PAW, Γ point, dipole correction) then relaxed it for up to 12 steps, towards 0.12 eV/Å. Atoms tagged 0 stayed where the potentials put them, and those tagged 2 moved as one body. The undoped stacks' and crystalline oxides' values were calculated beforehand in the DFT code, with the same PAW files. A threshold shift is the vacuum step of a blank, which is the same stack with a layer of HfO₂, less this stack's. In trials with Tc alone, no chain of bonds joined the silica to the hafnia in 8 of 11 cells. The shift of such a cell is that of two separate faces with the oxide between them, and not of a bonded gate stack.", "check_against_measurements": "This method missed its check: for six elements, differences between mean shifts were 0.32 V off, where 0.25 was allowed and predicting no change gives 0.44. That supports a large change's direction, and not its size. The other quantities are unchecked. No measured shift was compared for Na. No measured shift was compared for Tc.", "limits": "There is no silicon channel, gate metal or fixed charge, and the layer was put at the interface by hand. The potentials have no explicit long-range electrostatics. PET-MAD's energies favour large dipoles more than r²SCAN's do, so it probably exaggerates differences between layers. The slab's free faces can set its gap. The melt's height is fixed by an assumed volume for each oxide, which the added thickness mostly repeats.", "note": "This is one small glass. Its step scatters from glass to glass by 0.6 to 1.2 V, depending on the layer, so only the mean of many is a prediction. A state's shares are as the DFT code divides it among the atoms, and another division would give other shares.", "zero_of_the_shifts": "The blank only adds HfO₂ to HfO₂, which should shift nothing, yet its vacuum step lies 0.26 ± 0.05 V from that of the stack with no layer, for an unknown cause. So the zero of these shifts is unsure by about that much, and those from the blank were mostly more negative than the measured ones.", "left_out_of_the_mean_because": "the gap was under 0.2 eV", "r2SCAN": {"vacuum_step_hafnia_less_silica_eV": 2.428, "slab_gap_eV": 0.017, "highest_filled_state_shares": {"O": 0.44, "Si": 0.0, "Hf": 0.02, "Tc": 0.53, "Na": 0.0}, "lowest_empty_state_shares": {"O": 0.45, "Si": 0.01, "Hf": 0.02, "Tc": 0.53, "Na": 0.0}, "threshold_shift_V": -4.324, "largest_force_left_eV_per_angstrom": 0.612, "dopants": {"Na": {"effective_coordination_number": 4.89, "oxygen_bond_angstrom": 2.405, "share_of_its_oxygens_on_Si": 0.45, "share_of_its_oxygens_on_Hf": 0.36}, "Tc": {"effective_coordination_number": 4.09, "oxygen_bond_angstrom": 1.761, "share_of_its_oxygens_on_Si": 0.07, "share_of_its_oxygens_on_Hf": 0.59}}, "Si_O_Si_bridges": 47, "oxygens_on_one_Si": 2, "O_O_bonds": 1}, "structure_from_the_learned_potentials": {"cell_angstrom": [10.5, 10.5, 31.0], "elements": "O O O O Si Si O Si Si Si Si O O Si O O O O Si O O O Si O O O Si Si O Si Si Si Si O O O O Si O O O Si O Si O O O O Si O O O O O O Si Si O Si O O O O O Si O O O O Si O O Hf O O O O O O O O O O O O O O Hf O Hf O Hf O O Hf O O O O O Hf Hf O Hf O O O O O Hf O Hf Hf Hf O Hf O Hf O Hf O O O O O O Hf Hf Hf O Hf O O O Hf Hf Hf O O O O Hf Hf O O O O O O O O O O O Tc Na O O Tc O O O Tc Na O Tc Tc O O Tc O O O O", "tags": "111001101011111101001001001001000101011101111011100000110100111010100101112111121122211222112212121121212222222112221212121211122212112121121112111111111111111111111111111111", "positions_angstrom": [[10.176, 4.76, 9.033], [1.851, 8.855, 11.199], [8.453, 7.496, 17.299], [1.158, 9.436, 7.136], [10.282, 9.322, 7.943], [7.025, 5.885, 12.055], [2.497, 1.875, 12.311], [3.871, 9.848, 6.451], [8.905, 10.475, 11.632], [7.702, 5.45, 6.402], [3.519, 0.38, 9.335], [3.611, 7.185, 10.266], [1.528, 3.609, 10.559], [8.926, 7.273, 12.51], [6.177, 2.403, 18.405], [8.263, 1.359, 12.314], [6.388, 6.367, 6.203], [0.01, 0.258, 11.559], [8.786, 3.986, 8.795], [4.925, 8.612, 6.281], [1.151, 6.326, 10.496], [4.45, 1.598, 8.772], [5.206, 7.167, 6.964], [1.917, 0.534, 9.66], [5.641, 7.363, 8.529], [8.546, 9.056, 5.363], [1.264, 5.944, 13.453], [4.771, 2.083, 7.259], [7.656, 3.997, 5.668], [1.133, 4.91, 9.684], [1.164, 9.407, 5.525], [3.706, 4.853, 7.859], [9.131, 0.048, 5.766], [4.772, 5.019, 9.102], [3.899, 6.18, 6.923], [8.419, 3.221, 10.17], [9.299, 10.493, 7.395], [7.694, 1.9, 10.829], [5.008, 1.994, 12.928], [7.518, 6.842, 13.304], [9.624, 7.906, 7.482], [0.982, 10.022, 10.515], [2.432, 6.817, 12.704], [5.397, 3.264, 11.976], [4.103, 0.239, 10.897], [0.422, 7.996, 5.116], [1.533, 4.4, 12.956], [5.978, 6.527, 11.002], [4.97, 6.502, 9.761], [3.931, 3.467, 7.027], [6.352, 2.299, 7.127], [4.395, 0.877, 6.216], [0.125, 0.099, 5.059], [2.744, 9.601, 5.266], [0.33, 7.054, 20.023], [2.371, 3.463, 11.933], [9.46, 7.758, 5.846], [8.097, 0.391, 10.206], [7.792, 2.586, 6.473], [8.871, 6.288, 5.626], [6.453, 4.424, 12.463], [6.166, 2.441, 10.795], [8.484, 6.21, 11.263], [8.246, 1.367, 5.483], [3.852, 0.954, 12.37], [8.867, 2.793, 7.684], [3.607, 10.024, 17.551], [2.251, 5.004, 8.558], [7.91, 5.144, 8.008], [2.279, 7.3, 11.17], [3.472, 9.816, 8.039], [10.438, 9.244, 9.519], [7.066, 2.52, 20.782], [3.612, 1.405, 19.886], [1.376, 9.452, 25.938], [0.503, 7.488, 16.859], [10.165, 9.649, 20.194], [3.72, 7.365, 17.668], [5.985, 0.766, 20.403], [6.619, 5.954, 25.941], [5.887, 7.644, 20.253], [5.115, 8.607, 15.518], [1.691, 7.702, 24.121], [9.434, 9.457, 25.888], [9.43, 5.961, 25.896], [0.586, 4.613, 17.46], [3.068, 4.256, 20.307], [5.471, 0.704, 25.51], [4.221, 4.212, 23.928], [8.063, 5.958, 24.419], [3.148, 9.499, 22.276], [4.373, 7.823, 21.757], [4.221, 0.704, 23.923], [6.946, 4.206, 24.125], [9.897, 8.185, 18.58], [6.946, 0.706, 24.125], [3.064, 5.958, 22.305], [4.177, 5.964, 25.886], [5.557, 5.942, 22.008], [2.976, 2.396, 22.231], [5.475, 4.206, 25.513], [5.111, 0.543, 18.517], [6.945, 7.706, 24.128], [4.457, 4.214, 21.842], [1.694, 0.704, 24.121], [9.473, 0.706, 23.935], [9.433, 2.456, 25.89], [6.62, 9.456, 25.941], [1.691, 4.208, 24.116], [2.809, 9.454, 24.405], [4.178, 9.457, 25.878], [2.027, 2.512, 20.421], [4.387, 0.613, 21.797], [0.228, 0.704, 25.516], [9.472, 4.208, 23.936], [5.47, 7.705, 25.514], [0.465, 1.51, 21.558], [0.229, 4.205, 25.517], [8.385, 7.755, 20.098], [0.226, 7.703, 25.519], [8.391, 0.721, 20.743], [1.375, 5.951, 25.939], [0.258, 1.683, 16.061], [1.376, 2.458, 25.932], [1.009, 1.629, 18.776], [6.679, 10.148, 13.97], [6.926, 5.912, 20.506], [2.811, 5.956, 24.408], [8.061, 9.456, 24.417], [4.178, 2.457, 25.877], [9.54, 4.319, 21.832], [6.62, 2.456, 25.937], [8.353, 9.273, 22.221], [1.469, 8.955, 18.652], [8.063, 2.456, 24.416], [9.709, 7.616, 21.775], [2.81, 2.457, 24.403], [5.568, 2.472, 22.143], [0.317, 9.346, 22.492], [9.473, 7.703, 23.935], [8.264, 4.237, 20.281], [1.737, 5.806, 20.786], [6.986, 9.383, 20.521], [4.22, 7.704, 23.925], [0.346, 5.962, 22.266], [8.298, 6.038, 22.157], [6.577, 9.757, 18.49], [9.108, 6.313, 17.859], [8.897, 2.277, 17.979], [5.352, 0.788, 16.102], [9.706, 10.13, 17.628], [3.94, 3.96, 11.678], [1.392, 5.872, 15.036], [5.789, 4.145, 20.26], [9.909, 0.127, 21.667], [6.219, 7.698, 17.476], [10.347, 6.752, 13.066], [8.334, 2.717, 22.326], [5.239, 10.134, 14.827], [6.484, 5.586, 18.335], [4.094, 4.199, 17.772], [6.211, 3.989, 16.179], [10.222, 1.306, 17.607], [8.187, 7.256, 9.243], [3.012, 7.379, 20.2], [0.063, 5.828, 16.414], [5.762, 4.065, 17.794], [9.274, 5.395, 15.423], [0.596, 4.016, 20.595], [3.148, 8.623, 18.643], [3.855, 10.341, 13.566], [5.67, 9.44, 22.078], [4.236, 9.479, 19.846], [8.797, 8.869, 12.064]]}, "structure_after_r2SCAN": {"cell_angstrom": [10.5, 10.5, 31.0], "elements": "O O O O Si Si O Si Si Si Si O O Si O O O O Si O O O Si O O O Si Si O Si Si Si Si O O O O Si O O O Si O Si O O O O Si O O O O O O Si Si O Si O O O O O Si O O O O Si O O Hf O O O O O O O O O O O O O O Hf O Hf O Hf O O Hf O O O O O Hf Hf O Hf O O O O O Hf O Hf Hf Hf O Hf O Hf O Hf O O O O O O Hf Hf Hf O Hf O O O Hf Hf Hf O O O O Hf Hf O O O O O O O O O O O Tc Na O O Tc O O O Tc Na O Tc Tc O O Tc O O O O", "tags": "111001101011111101001001001001000101011101111011100000110100111010100101112111121122211222112212121121212222222112221212121211122212112121121112111111111111111111111111111111", "positions_angstrom": [[10.18, 4.756, 8.994], [1.849, 8.871, 11.136], [7.924, 7.164, 16.882], [1.158, 9.436, 7.136], [10.282, 9.322, 7.943], [7.028, 5.889, 12.094], [2.455, 1.911, 12.248], [3.871, 9.848, 6.451], [8.877, 10.495, 11.67], [7.702, 5.45, 6.402], [3.501, 0.389, 9.346], [3.611, 7.184, 10.251], [1.5, 3.648, 10.56], [8.928, 7.295, 12.539], [5.826, 2.072, 18.115], [8.27, 1.401, 12.332], [6.388, 6.367, 6.203], [-0.018, 0.277, 11.536], [8.786, 3.986, 8.795], [4.925, 8.612, 6.281], [1.141, 6.374, 10.436], [4.45, 1.598, 8.772], [5.206, 7.167, 6.964], [1.884, 0.545, 9.613], [5.641, 7.363, 8.529], [8.546, 9.056, 5.363], [1.279, 5.995, 13.49], [4.771, 2.083, 7.259], [7.656, 3.997, 5.668], [1.122, 4.937, 9.684], [1.164, 9.407, 5.525], [3.706, 4.853, 7.859], [9.131, 0.048, 5.766], [4.787, 5.026, 9.079], [3.899, 6.18, 6.923], [8.414, 3.227, 10.162], [9.299, 10.493, 7.395], [7.676, 1.924, 10.87], [4.937, 1.992, 12.909], [7.525, 6.853, 13.321], [9.624, 7.906, 7.482], [0.962, 10.045, 10.508], [2.439, 6.84, 12.676], [5.358, 3.272, 12.01], [4.069, 0.251, 10.876], [0.422, 7.996, 5.116], [1.531, 4.457, 12.942], [5.999, 6.509, 10.99], [4.972, 6.499, 9.776], [3.931, 3.467, 7.027], [6.352, 2.299, 7.127], [4.395, 0.877, 6.216], [0.125, 0.099, 5.059], [2.744, 9.601, 5.266], [-0.231, 6.784, 19.518], [2.351, 3.501, 11.94], [9.46, 7.758, 5.846], [8.061, 0.418, 10.237], [7.792, 2.586, 6.473], [8.871, 6.288, 5.626], [6.426, 4.437, 12.479], [6.161, 2.484, 10.815], [8.481, 6.219, 11.284], [8.246, 1.367, 5.483], [3.781, 0.945, 12.38], [8.867, 2.793, 7.684], [3.18, 9.681, 17.017], [2.251, 5.004, 8.558], [7.91, 5.144, 8.008], [2.27, 7.317, 11.159], [3.472, 9.816, 8.039], [10.418, 9.258, 9.509], [6.496, 2.182, 20.356], [3.065, 1.131, 19.409], [0.783, 9.144, 25.48], [-0.271, 7.496, 16.23], [9.525, 9.224, 19.88], [3.166, 7.058, 17.185], [5.402, 0.429, 20.024], [6.026, 5.646, 25.483], [5.295, 7.333, 19.833], [4.935, 8.184, 15.109], [1.098, 7.394, 23.663], [8.841, 9.149, 25.43], [8.837, 5.653, 25.438], [0.506, 4.887, 17.496], [2.504, 3.944, 19.814], [4.878, 0.396, 25.051], [3.628, 3.903, 23.47], [7.47, 5.649, 23.961], [2.541, 9.185, 21.807], [3.773, 7.505, 21.303], [3.628, 0.396, 23.465], [6.354, 3.898, 23.667], [9.294, 7.996, 18.23], [6.353, 0.397, 23.667], [2.465, 5.649, 21.806], [3.584, 5.656, 25.428], [4.984, 5.617, 21.588], [2.379, 2.089, 21.766], [4.882, 3.898, 25.055], [4.616, 0.234, 18.105], [6.352, 7.398, 23.669], [3.868, 3.912, 21.37], [1.101, 0.396, 23.663], [8.88, 0.398, 23.477], [8.84, 2.147, 25.432], [6.027, 9.148, 25.483], [1.098, 3.9, 23.657], [2.216, 9.145, 23.947], [3.585, 9.149, 25.42], [1.464, 2.208, 19.951], [3.776, 0.296, 21.348], [-0.365, 0.396, 25.058], [8.879, 3.9, 23.478], [4.878, 7.397, 25.055], [-0.139, 1.225, 21.011], [-0.364, 3.897, 25.058], [7.784, 7.404, 19.653], [-0.367, 7.395, 25.061], [7.826, 0.415, 20.225], [0.782, 5.642, 25.481], [-0.106, 1.15, 15.464], [0.783, 2.15, 25.474], [0.491, 1.4, 18.196], [6.278, 9.969, 13.584], [6.369, 5.625, 20.114], [2.218, 5.648, 23.95], [7.468, 9.148, 23.959], [3.585, 2.148, 25.419], [8.975, 4.021, 21.378], [6.027, 2.147, 25.479], [7.742, 8.967, 21.806], [0.913, 8.714, 18.125], [7.47, 2.147, 23.957], [9.175, 7.372, 21.316], [2.217, 2.149, 23.945], [4.986, 2.186, 21.697], [-0.283, 9.086, 22.111], [8.88, 7.394, 23.477], [7.693, 3.926, 19.849], [1.148, 5.496, 20.248], [6.424, 9.078, 20.145], [3.627, 7.396, 23.467], [-0.218, 5.689, 21.751], [7.741, 5.745, 21.718], [6.072, 9.437, 18.113], [8.659, 6.052, 17.348], [8.517, 2.174, 17.167], [5.171, 0.55, 15.919], [9.08, 9.942, 17.249], [3.923, 3.995, 11.663], [1.401, 5.955, 15.055], [5.217, 3.848, 19.782], [9.277, -0.114, 21.343], [5.659, 7.39, 17.181], [10.376, 6.819, 13.025], [7.801, 2.373, 21.876], [4.969, 9.826, 14.699], [6.006, 5.304, 17.938], [3.727, 3.77, 17.266], [5.982, 3.604, 15.892], [9.746, 1.04, 17.014], [8.155, 7.322, 9.326], [2.445, 7.095, 19.686], [-0.203, 5.731, 16.195], [5.387, 3.721, 17.458], [9.436, 4.904, 15.006], [0.029, 3.707, 20.148], [2.595, 8.33, 18.148], [3.563, 10.302, 13.484], [5.052, 9.114, 21.653], [3.65, 9.203, 19.376], [8.787, 8.89, 12.069]]}, "run_times": ["melt and quench of 2 cells with the learned potential PET-MAD, 64 runs (174 atoms): 2,402 to 5,936 s each on 4 vCPUs (AMD EPYC, Intel Xeon).", "r²SCAN relaxation, 128 runs (174 atoms): 200 to 1,229 s each on 16 vCPUs (AMD EPYC, Intel Xeon).", "HSE06 single point, 3 runs (174 atoms): 1,116 to 1,695 s each on 16 vCPUs (Intel Xeon)."]}